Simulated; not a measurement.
{"formula": "RbCrP2Se6S", "space_group": "C2", "property": "magnetic ground state among collinear orders", "method": {"name": "r²SCAN+rVV10", "program": "dft", "known_error": "On insulators without a U in our tests, it told rightly whether a magnet has a net moment or is an antiferromagnet in 124 of 135, missed measured ordered moments by 0.4 μB on average, and gave an order to 9 of 22 that really have none. Its competing phases and elements may have used any of our builds. Put on one zero, their energies agreed within 0.13 meV per atom in nine of ten, but about one magnetic run in fifty ended in another state."}, "notes": ["The moments are spins alone, and a site's is that within a sphere whose radius is about 0.4 of its atom's shortest bond.", "Without a U, the gap in r²SCAN+rVV10 of a compound with moments on an open d shell can be several times too narrow."], "caution": "Some of these results are doubtful; see the notes after them.", "structure": {"cell": {"a": 8.91, "b": 10.176, "c": 6.601, "beta": 98.9}, "sites": [["Rb", "2a", 0, 0, 0], ["Cr", "2b", 0, 0.5597, 0.5], ["P", "4c", 0.1981, 0.2131, 0.5748], ["Se", "4c", 0.1466, 0.3898, 0.7371], ["Se", "4c", 0.1591, 0.5812, 0.2168], ["Se", "4c", 0.1835, 0.73, 0.69], ["S", "2b", 0, 0.0913, 0.5]], "relaxed_in": "r²SCAN+rVV10", "starting_structure": "a calculated one from the Open Quantum Materials Database"}, "values": {"magnetic_order": "antiferromagnetic", "kind_of_order_is_decided_in_this_method": true, "net_moment_μB_per_formula_unit": 0.0, "site_moments_μB": {"Cr": [2.84, -2.84]}, "list_of_orders": [{"order": "the ground state's order (spins opposed in none of the Cr–Cr pairs at 6.60 Å and all at 6.76 Å)", "energy_meV_per_magnetic_atom": -4.9}, {"order": "spins opposed in all of the Cr–Cr pairs at 6.60 Å and all at 6.76 Å", "energy_meV_per_magnetic_atom": -4.0}, {"order": "spins opposed in none of the Cr–Cr pairs at 6.60 Å and half at 6.76 Å", "energy_meV_per_magnetic_atom": -3.8}, {"order": "spins opposed in all of the Cr–Cr pairs at 6.60 Å and half at 6.76 Å", "energy_meV_per_magnetic_atom": -2.9}, {"order": "parallel spins", "energy_meV_per_magnetic_atom": 0}]}, "ground_state": {"method": "r²SCAN+rVV10", "program": "dft", "energy_above_hull_meV_per_atom": 4}, "notes_on_the_results": {"notes": ["By their coarse meshes of k-points, the list's energies can be several meV off.", "Spins are parallel out to 6.60 Å, and opposed in all of the Cr–Cr pairs at 6.76 Å and in none at 8.91 Å. The spins form alternating (010) layers, 5.1 Å apart. With its spins parallel, the net moment is 3.00 μB per formula unit, which counts the spin outside the spheres too.", "This is the lowest state found from seven collinear starts. The list's distances and energies, per Cr, are from rougher runs with fewer k-points, on the structure relaxed from parallel spins. With the full k-points, and relaxed only where that promised a gain, this state lies 4.9 meV per Cr below parallel spins. Relaxing this order promised next to no gain, so its structure is the one to which the parallel start relaxed. The list leaves out further states, from +0.7 up."]}}